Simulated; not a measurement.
{"formula": "CuAlTe2", "space_group": "I-42d", "property": "dielectric response", "method": {"name": "r²SCAN perturbation theory for the field, and r²SCAN+rVV10 finite displacements for the vibrations, at 0 K", "program": "dft", "known_error": "In our tests against measurements, in r²SCAN, electronic permittivities over 5, in transition metals' compounds, were typically 16% too high (12 crystals), and static ones under 20 in those compounds were 13% off (10, mostly measured at room temperature)."}, "notes": ["Our six compounds of Cu had electronic permittivities 15 to 38% too high.", "The indices and the reflectance, at normal incidence, hold well below the gap and above the vibrations, and the polarisability is by Clausius and Mossotti's relation. A single permittivity is a mean over directions, and the single index and the reflectance follow from the mean electronic permittivity. The principal indices are listed lowest first, and the birefringence is their spread.", "Tensors have x along a and y in the plane of a and b, and a Born tensor is that of the atom at its site's listed position, with a row for each direction of the field.", "The listed frequencies are harmonic, at Γ and transverse, with each degenerate set given once. Stability away from Γ wasn't calculated.", "The static permittivity is for a cell that keeps its shape, so it leaves out any part from a piezoelectric strain.", "The values leave out spin–orbit coupling.", "The remaining notes are on the crystal's structure and ground state.", "r²SCAN+rVV10 puts Cu's and Ag's filled d levels too high, so such a compound's gap is typically 0.6 to 1.1 eV too narrow, and can close.", "With spin–orbit coupling a gap in r²SCAN+rVV10 is usually too narrow, so it needn't be nearer the real one than the gap without."], "values": {"static_permittivity": 10.1, "electronic_permittivity": 8.59, "ionic_permittivity": 1.49, "refractive_index": 2.93, "principal_refractive_indices": [2.926, 2.933, 2.933], "birefringence": 0.007, "reflectance_below_the_gap": 0.241, "electronic_polarisability_Å3_per_formula_unit": 18.5, "static_permittivity_tensor": [[9.96, 0, 0], [0, 9.96, 0], [0, 0, 10.3]], "electronic_permittivity_tensor": [[8.6, 0, 0], [0, 8.6, 0], [0, 0, 8.56]], "born_charges_e": [{"site": "Cu", "mean": 0.74, "tensor": [[0.74, -0.07, 0], [0.07, 0.74, 0], [0, 0, 0.73]]}, {"site": "Al", "mean": 2.39, "tensor": [[2.34, -0.14, 0], [0.14, 2.34, 0], [0, 0, 2.49]]}, {"site": "Te", "mean": -1.57, "tensor": [[-1.41, 0, 0], [0, -1.68, 0.57], [0, 0.53, -1.61]]}], "infrared_active_frequencies_cm-1": [60, 81, 85, 150, 170, 174, 290, 297, 318], "permittivity_that_each_adds": [0.0, 0.02, 0.01, 0.06, 0.08, 0.08, 0.48, 0.26, 0.5], "other_optical_frequencies_cm-1": [86, 137, 137, 151, 164, 323], "highest_polar_longitudinal_frequency_cm-1": 334}, "measured": ["Measured: refractive index 3.3 (chalcopyrite)."], "structure": {"cell": {"a": 6.015, "c": 11.953}, "sites": [["Cu", "4a", 0, 0, 0], ["Al", "4b", 0, 0, 0.5], ["Te", "8d", 0.2408, 0.25, 0.125]], "relaxed_in": "r²SCAN+rVV10", "starting_structure": "a calculated one from the Materials Project"}, "ground_state": {"method": "r²SCAN+rVV10", "program": "dft", "energy_above_hull_meV_per_atom": 0, "magnetic_order": "none"}, "notes_on_the_results": {"notes": ["Of the 1.49 that the ions add to the mean permittivity, 0.50 comes from the vibration at 318 cm⁻¹ (kinetic energy 90% Al), 0.48 from that at 290 cm⁻¹ (81% Al and 19% Te) and 0.26 from that at 297 cm⁻¹ (85% Al and 15% Te). The polar vibrations' mean frequency, weighted by what each adds and taken over inverse squares, is 260 cm⁻¹. That leaves out those under 150 cm⁻¹, which together add only 0.03.", "The lowest optical vibration's kinetic energy is 59% Te and 38% Cu, and the highest one's 93% Al."]}, "run_times": {"this_property": ["r²SCAN+rVV10 finite-difference Γ-point phonons with their ground state (8 atoms, 75 k-points): 4.0 min on 16 vCPUs (AMD EPYC).", "r²SCAN DFPT permittivity and Born charges with their ground state (8 atoms, 75 k-points, 288-point k-mesh for the field's response in a reduced basis): 7.4 min on 4 vCPUs (AMD EPYC).", "Together these used 95 vCPU-minutes."]}}